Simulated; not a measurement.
{"formula": "ZrTe2", "space_group": "C2/m", "property": "orbital make-up of the electronic states", "method": {"name": "r²SCAN+rVV10, with Löwdin's projections of the states", "program": "our DFT code", "known_error": "In our tests on 61 crystals, our DFT code and VASP agreed within 0.05 eV on a centre and 1 point on a share nine times in ten, but another choice of orbitals often changes a share by 10 to 60% of itself, and typically moves a centre by 0.1 eV, or by 0.3 for an early metal's d and 0.7 for a metal's p."}, "notes": ["Our DFT code projects the states on free atoms' orbitals, made orthogonal by Löwdin's method, and our own script averages over energy, so counts and shares are approximate.", "A shell's centre is the mean energy of the middle 80% of its filled states, over all its element's atoms, and its marks are the means around their 10% and 90% points. Its count includes its share of the bonds, so a formally empty shell has one too.", "Energies are from the Fermi level, and states are counted down to −17 eV. A shell may have gaps between its marks, so its centre is a mean and needn't be a level. Weight in a distant band can pull a mark far out, and the centre too.", "Densities of states are of both spins, and are converged to about 5%, except beside narrow peaks and in dips. Those at the Fermi level are averaged over about 0.1 eV, so beside a steep edge they take in its tail.", "The rest of the states lies in shells that aren't named, such as most elements' outer s, or in no orbital, as between the atoms. Most metals' empty p shells aren't projected on, so their neighbours' counts and shares take in part of that weight.", "These states are calculated without spin–orbit coupling, which would split Te 5p."], "structure": {"cell": {"a": 11.3, "b": 3.903, "c": 8.472, "beta": 121.06}, "sites": [["Zr", "4i", 0.1516, 0, 0.1965], ["Te", "4i", 0.1547, 0, 0.5517], ["Te", "4i", 0.4099, 0, 0.1095]], "relaxed_in": "r²SCAN+rVV10", "starting_structure": "a calculated one from the Alexandria database"}, "values": {"filled_shells": {"Zr 4d": {"electrons_per_atom": 3.0, "centre_eV": -2.84, "lower_mark_eV": null, "upper_mark_eV": -0.8}, "Te 5s": {"electrons_per_atom": 1.8, "centre_eV": -11.73, "lower_mark_eV": -12.8, "upper_mark_eV": -8.7}, "Te 5p": {"electrons_per_atom": 4.3, "centre_eV": -3.43, "lower_mark_eV": -5.5, "upper_mark_eV": -1.3}}, "states_at_the_fermi_level_per_eV_per_atom": 0.28, "mean_states_per_eV_per_atom_in_ranges_from_the_fermi_level": {"−1.5 to 0 eV": 0.37, "−0.3 to 0 eV": 0.32, "0 to 0.3 eV": 0.28, "0 to 1.5 eV": 0.65}, "shares_at_the_fermi_level_percent": {"Zr 4d": 47, "Te 5p": 45, "Te 5s": 3, "the rest": 5}, "states_at_the_fermi_level_per_eV_per_atom_of_its_element": {"Zr 4d": 0.4, "Te 5s": 0.013, "Te 5p": 0.19}}, "ground_state": {"method": "r²SCAN+rVV10", "program": "our DFT code", "energy_above_hull_meV_per_atom": 75, "magnetic_order": "none"}, "notes_on_the_results": {"notes": ["Part of Zr 4d lies far down, among the s bands, which pull its lower mark down to −7.8 eV, so that isn't given as a value.", "Within 1.5 eV of the Fermi level the density of states, per eV and atom and averaged over about 0.1 eV, is highest (1.25) at +1.30 eV. Within 1.5 eV of the Fermi level it is lowest (0.27) at +0.30 eV.", "The remaining notes are on the crystal's structure and ground state.", "The crystal lies 75 meV per atom above another structure of this formula, one from the Materials Project in space group P-3m1."]}, "run_times": {"this_property": ["Our DFT code, r²SCAN+rVV10 single point with density of states (6 atoms, 10×10×10 k-mesh, 19×19×19 k-mesh for the density of states): 69 s on 16 vCPUs (AMD EPYC)."]}}